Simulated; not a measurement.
{"formula": "Al2O3", "space_group": "C2/c", "property": "orbital make-up of the electronic states", "method": {"name": "r²SCAN, with Löwdin's projections of the states", "program": "our DFT code", "known_error": "In our tests on 61 crystals, our DFT code and VASP agreed within 0.05 eV on a centre and 1 point on a share nine times in ten, but another choice of orbitals often changes a share by 10 to 60% of itself, and typically moves a centre by 0.1 eV, or by 0.3 for an early metal's d and 0.7 for a metal's p."}, "notes": ["Our DFT code projects the states on free atoms' orbitals, made orthogonal by Löwdin's method, and our own script averages over energy, so counts and shares are approximate.", "A shell's centre is the mean energy of the middle 80% of its filled states, over all its element's atoms, and its marks are the means around their 10% and 90% points. Its count includes its share of the bonds, so a formally empty shell has one too.", "What a shell has below the lowest energy that is counted, as in the 2s bands of N, O and F, is left out, so its count can be short.", "Energies are from the valence-band top, and states are counted down to −12 eV. A shell may have gaps between its marks, so its centre is a mean and needn't be a level. Weight in a distant band can pull a mark far out, and the centre too.", "The shares of the highest filled and the lowest empty state are means over any states that are degenerate with them. Those within 0.3 eV can differ, since a flatter band nearby can outweigh that state.", "The remaining notes are on the crystal's structure and ground state.", "The gap in r²SCAN is typically 20 to 30% too narrow, by our tests."], "caution": "Some of these results are doubtful; see the notes after them.", "values": {"filled_shells": {"Al 3p": {"electrons_per_atom": 0.7, "centre_eV": -3.99, "lower_mark_eV": -6.0, "upper_mark_eV": -1.9}, "O 2p": {"electrons_per_atom": 5.2, "centre_eV": -2.9, "lower_mark_eV": -5.8, "upper_mark_eV": -0.7}}, "shares_within_0.3_eV_of_the_valence_band_top_percent": {"O 2p": 97, "Al 3p": 1, "the rest": 2}, "shares_within_0.3_eV_of_the_conduction_band_bottom_percent": {"Al 3p": 7, "O 2p": 3, "the rest": 90}, "shares_of_the_highest_filled_state_percent": {"O 2p": 98, "Al 3p": 1, "the rest": 2}, "shares_of_the_lowest_empty_state_percent": {"Al 3p": 1, "O 2p": 1, "the rest": 98}}, "structure": {"cell": {"a": 11.303, "b": 11.2, "c": 11.996, "beta": 102.61}, "sites": [["Al", "4e", 0, 0.1921, 0.25], ["Al", "4e", 0, 0.7023, 0.25], ["Al", "8f", 0.0736, 0.1904, 0.0004], ["Al", "8f", 0.1006, 0.445, 0.1638], ["Al", "8f", 0.1093, 0.0583, 0.6674], ["Al", "8f", 0.1594, 0.3171, 0.4264], ["Al", "8f", 0.162, 0.4305, 0.921], ["Al", "8f", 0.163, 0.0512, 0.4169], ["Al", "8f", 0.2455, 0.304, 0.7488], ["O", "8f", 0.0406, 0.0584, 0.9161], ["O", "8f", 0.042, 0.1908, 0.4129], ["O", "8f", 0.0513, 0.3123, 0.9093], ["O", "8f", 0.0521, 0.4394, 0.4072], ["O", "8f", 0.1232, 0.0718, 0.2578], ["O", "8f", 0.1246, 0.1945, 0.7373], ["O", "8f", 0.1256, 0.3066, 0.2531], ["O", "8f", 0.1272, 0.4242, 0.7522], ["O", "8f", 0.2082, 0.4478, 0.0783], ["O", "8f", 0.2118, 0.1728, 0.0954], ["O", "8f", 0.2173, 0.0621, 0.5779], ["O", "8f", 0.2344, 0.3116, 0.5846]], "relaxed_in": "r²SCAN", "starting_structure": "a calculated one from the Open Quantum Materials Database"}, "ground_state": {"method": "r²SCAN", "program": "our DFT code", "energy_above_hull_meV_per_atom": 21, "magnetic_order": "none"}, "notes_on_the_results": {"notes": ["The rest of the states lies in shells that aren't named, such as most elements' outer s, or in no orbital, as between the atoms. At the conduction-band bottom it is so large that the named shells are a poor description.", "The remaining notes are on the crystal's structure and ground state.", "The crystal lies 21 meV per atom above another structure of this formula, a measured one (COD 2300448) in space group R-3c."]}, "run_times": {"this_property": ["Our DFT code, r²SCAN single point with density of states (80 atoms, 48 k-points, 245-point k-mesh for the density of states): 2.0 min on 16 vCPUs (AMD EPYC)."]}}